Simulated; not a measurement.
{"formula": "BaFeH2P3O11", "space_group": "P1", "property": "magnetic ground state among collinear orders", "method": {"name": "r²SCAN+U (U = 2.5 eV on Fe)", "program": "dft", "known_error": "On oxides and halides with a U in our tests, it told rightly whether a magnet has a net moment or is an antiferromagnet in 158 of 184, missed measured ordered moments by 0.3 μB on average, and gave an order to 10 of 11 that really have none. Its competing phases and elements may have used any of our builds. Put on one zero, their energies agreed within 0.13 meV per atom in nine of ten, but about one magnetic run in fifty ended in another state."}, "notes": ["The moments are spins alone, and a site's is that within a sphere whose radius is about 0.4 of its atom's shortest bond.", "A label such as Fe1 counts that element's sites, in the structure's order.", "In our tests on oxides, the gap in r²SCAN with a U missed measured ones by 0.5 eV on average, and was about as often too wide as too narrow."], "caution": "Some of these results are doubtful; see the notes after them.", "values": {"magnetic_order": "ferrimagnetic", "kind_of_order_is_decided_in_this_method": true, "net_moment_μB_per_formula_unit": 0.0, "site_moments_μB": {"Fe1": 4.05, "Fe2": -4.04, "O1": 0.08, "O2": 0.06, "O6": 0.06, "O8": 0.06, "O9": 0.05, "O10": -0.07, "O12": -0.07, "O14": -0.05, "O17": -0.07, "O20": -0.08, "O21": -0.07, "O22": 0.06}, "list_of_orders": [{"order": "spins opposed in all of the Fe1–Fe2 pairs at 4.92 Å, all at 5.04 Å, all at 6.05 Å and none at 7.61 Å", "energy_meV_per_magnetic_atom": -5.2}, {"order": "the ground state's order (spins opposed in all of the Fe1–Fe2 pairs at 4.92 Å, all at 5.04 Å, all at 6.05 Å and all at 7.61 Å)", "energy_meV_per_magnetic_atom": -5.1}, {"order": "spins opposed in none of the Fe1–Fe2 pairs at 4.92 Å, none at 5.04 Å, all at 6.05 Å and all at 7.61 Å", "energy_meV_per_magnetic_atom": -3.9}, {"order": "spins opposed in none of the Fe1–Fe2 pairs at 4.92 Å, none at 5.04 Å, all at 6.05 Å and none at 7.61 Å", "energy_meV_per_magnetic_atom": -3.9}, {"order": "parallel spins", "energy_meV_per_magnetic_atom": 0}]}, "structure": {"cell": {"a": 6.89, "b": 7.667, "c": 8.702, "alpha": 106.69, "beta": 101.46, "gamma": 96.43}, "sites": [["Ba", "1a", 0.0057, 0.0063, -0.0015], ["Ba", "1a", 0.3317, 0.6556, 0.3201], ["Fe", "1a", 0.1644, 0.3294, 0.658], ["Fe", "1a", 0.6706, 0.3324, 0.165], ["H", "1a", 0.0146, 0.8863, 0.4987], ["H", "1a", 0.323, 0.7731, 0.8212], ["H", "1a", 0.6551, 0.8409, 0.6615], ["H", "1a", 0.6663, 0.8251, 0.147], ["P", "1a", 0.376, 0.1834, 0.359], ["P", "1a", 0.4513, 0.0313, 0.7866], ["P", "1a", 0.569, 0.5723, 0.9302], ["P", "1a", 0.7637, 0.0817, 0.3884], ["P", "1a", 0.8847, 0.634, 0.5392], ["P", "1a", 0.9602, 0.4771, 0.9617], ["O", "1a", 0.0016, 0.5008, 0.5979], ["O", "1a", 0.0416, 0.3256, 0.8515], ["O", "1a", 0.0416, 0.7593, 0.484], ["O", "1a", 0.0831, 0.6675, 0.0149], ["O", "1a", 0.2519, 0.9932, 0.3043], ["O", "1a", 0.2937, 0.3343, 0.4693], ["O", "1a", 0.2971, 0.9009, 0.8382], ["O", "1a", 0.3334, 0.1608, 0.725], ["O", "1a", 0.3902, 0.5553, 0.7919], ["O", "1a", 0.4056, 0.2404, 0.2068], ["O", "1a", 0.5195, 0.9013, 0.6428], ["O", "1a", 0.5176, 0.4898, 0.0596], ["O", "1a", 0.5997, 0.1865, 0.4642], ["O", "1a", 0.6273, 0.1275, 0.9349], ["O", "1a", 0.6668, 0.7787, 0.0155], ["O", "1a", 0.6665, 0.8792, 0.305], ["O", "1a", 0.7111, 0.5336, 0.3873], ["O", "1a", 0.7356, 0.474, 0.8558], ["O", "1a", 0.8155, 0.7639, 0.6781], ["O", "1a", 0.8174, 0.1679, 0.2604], ["O", "1a", 0.9306, 0.4216, 0.1143], ["O", "1a", 0.9449, 0.1048, 0.528]], "relaxed_in": "r²SCAN+U (U = 2.5 eV on Fe)", "starting_structure": "a calculated one from the Materials Project"}, "ground_state": {"method": "r²SCAN+U", "program": "dft", "energy_above_hull_meV_per_atom": 0}, "notes_on_the_results": {"notes": ["By their coarse meshes of k-points, the list's energies can be several meV off.", "Its opposed Fe moments are equal, as in an antiferromagnet, and it counts as ferrimagnetic only because no symmetry relates their sites. Spins are opposed in all of the Fe1–Fe2 pairs at 4.93 Å and in all at 5.04 Å.", "No state is clearly lower than this one, of those found from 17 collinear starts. The list's distances and energies, per Fe, are from rougher runs with fewer k-points, on the structure relaxed from parallel spins. With the two compared states relaxed and with the full k-points, this state lies 5.1 meV per Fe below parallel spins. The list leaves out further states, from −2.9 up."]}}